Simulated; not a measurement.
{"formula": "KReO4", "space_group": "I4_1/a", "property": "Bader charges", "method": {"name": "r²SCAN, with Bader's analysis of the density", "program": "our DFT code", "known_error": "In our tests on over 100 crystals, our DFT code's and VASP's mean charges of an element differed by 0.01 e in the median, and by about 0.3 e at most, in perchlorates, where our DFT code's match a calculation with all the electrons."}, "notes": ["A Bader charge is not an oxidation state: in a salt it's usually smaller, and in an alloy it also counts how the atoms share the space.", "Our own script averages the atoms' charges, and gives any maximum of the density on a bond between two like atoms of a non-metal or metalloid to those atoms.", "The values leave out spin–orbit coupling.", "The remaining notes are on the crystal's structure and ground state.", "The gap in r²SCAN is typically 20 to 30% too narrow, by our tests."], "values": {"mean_charges_e": {"K": 0.9, "Re": 2.95, "O": -0.96}, "mean_basin_volumes_Å3": {"K": 19.5, "Re": 11.1, "O": 17.7}}, "structure": {"origin_choice": 2, "cell": {"a": 5.697, "c": 12.506}, "sites": [["K", "4a", 0, 0.25, 0.125], ["Re", "4b", 0, 0.25, 0.625], ["O", "16f", 0.1243, 0.0334, 0.7038]], "relaxed_in": "r²SCAN", "starting_structure": "a measured one from the Crystallography Open Database"}, "ground_state": {"method": "r²SCAN", "program": "our DFT code", "energy_above_hull_meV_per_atom": 0, "magnetic_order": "none"}, "notes_on_the_results": {"notes": ["The remaining notes are on the crystal's structure and ground state.", "The crystal's relaxation began in space group I4_1 with 12 atoms in the primitive cell, and ended within 0.03 Å of the higher symmetry of space group I4_1/a.", "An estimate puts this formula's other structure higher. It rests on a stored DFT result in our DFT code's r²SCAN+rVV10, shifted by a fit to the scale of our DFT code's r²SCAN. Only the shift depends on a structure that a learned potential relaxed."]}, "run_times": {"this_property": ["Our DFT code, r²SCAN single point with Bader charges (12 atoms, 200 k-points): 13 s on 4 vCPUs (AMD EPYC)."]}}